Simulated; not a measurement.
{"formula": "Sb2SeS2", "space_group": "R-3m", "property": "Seebeck coefficient against doping and temperature", "of": {"carriers": "electrons"}, "method": {"name": "Boltzmann equation at a constant relaxation time, on r²SCAN's bands with spin–orbit coupling and without rVV10", "program": "The DFT code and BoltzTraP2 26.3.1", "known_error": "In our tests on 18 doped crystals with gaps under 1 eV in r²SCAN, it missed 76 measured coefficients by 24 μV/K in the median, and nine in ten by under 100. Our checks add no k-points between the lines that a note describes, so a value can occasionally be off by several times what they show, above all where many bands cross near an edge, as in a supercell."}, "notes": ["The undoped values hang on the gap, and the coefficient above all on the assumption that electrons and holes have the same relaxation time. At 300 K they hold only for a perfect crystal, since a real one's defects can outnumber so few carriers.", "Each mass is that of one parabolic band with as many electrons and the same conductivity or Seebeck coefficient. Those are of the electrons alone, and count the undoped crystal's own among them.", "While one sign of carrier conducts, the coefficient depends on how the relaxation time changes with energy, and not on its length. The second set of values has scattering in proportion to the density of states, which in doped crystals missed measurements by more, nearly always falling short, and sometimes had the wrong sign.", "Doping only moves the Fermi level in the static crystal's bands, which is crude at 10²¹ per cm³. Phonon drag and polarons are left out, and whether the crystal can be so doped or so heated isn't calculated.", "The remaining notes are on the crystal's structure and ground state.", "Without spin–orbit coupling, a narrow gap in r²SCAN+rVV10 of a compound of Sb, Te, Hg or Tl can be too wide as well as too narrow.", "With spin–orbit coupling a gap in r²SCAN+rVV10 is usually too narrow, so it needn't be nearer the real one than the gap without."], "caution": "Some of these results are doubtful; see the notes after them.", "values": {"net_doping_per_cm3": [1e+18, 1e+19, 1e+20, 1e+21], "seebeck_coefficient_microvolt_per_K": {"300 K": [-372, -191, -54, null], "600 K": [-414, -274, -102, -90], "900 K": [-106, -266, -158, -115]}, "seebeck_coefficient_with_scattering_by_density_of_states_microvolt_per_K": {"300 K": [-303, -126, -36, null], "600 K": [-396, -215, -61, 11], "900 K": [-310, -253, -89, 12]}, "seebeck_coefficient_by_axis_microvolt_per_K": {"a": {"300 K": [-374, -192, -54, null], "600 K": [-430, -275, -102, -83], "900 K": [-176, -282, -154, -109]}, "c": {"300 K": [-319, -129, 8, null], "600 K": [134, -210, -175, -143], "900 K": [499, 162, -352, -167]}}, "conductivity_over_relaxation_time_1e18_per_ohm_m_s": {"300 K": [0.11, 1.1, 8.5, null], "600 K": [0.11, 0.93, 7.7, 44], "900 K": [0.48, 0.94, 6.8, 43]}, "conductivity_over_relaxation_time_by_axis_1e18_per_ohm_m_s": {"a": {"300 K": [0.17, 1.6, 13, null], "600 K": [0.16, 1.4, 11, 58], "900 K": [0.65, 1.4, 10, 57]}, "c": {"300 K": [0.0099, 0.08, 0.16, null], "600 K": [0.0093, 0.045, 0.21, 15], "900 K": [0.15, 0.096, 0.41, 14]}}, "undoped_seebeck_coefficient_microvolt_per_K": {"300 K": -336, "600 K": -120, "900 K": -58}, "undoped_seebeck_coefficient_with_scattering_by_density_of_states_microvolt_per_K": {"300 K": -907, "600 K": -466, "900 K": -314}, "undoped_seebeck_coefficient_by_axis_microvolt_per_K": {"a": {"300 K": -532, "600 K": -232, "900 K": -138}, "c": {"300 K": 924, "600 K": 668, "900 K": 516}}, "undoped_conductivity_over_relaxation_time_1e18_per_ohm_m_s": {"300 K": 6e-05, "600 K": 0.042, "900 K": 0.46}, "undoped_conductivity_over_relaxation_time_by_axis_1e18_per_ohm_m_s": {"a": {"300 K": 7.8e-05, "600 K": 0.055, "900 K": 0.61}, "c": {"300 K": 2.4e-05, "600 K": 0.016, "900 K": 0.17}}, "undoped_carriers_of_each_sign_per_cm3": {"300 K": 370000000000000.0, "600 K": 2.9e+17, "900 K": 3.8e+18}, "fermi_level_above_the_conduction_band_bottom_eV": {"300 K": [-0.04, 0.03, 0.17, null], "600 K": [-0.15, -0.03, 0.15, 0.5], "900 K": [-0.17, -0.09, 0.12, 0.47]}, "conductivity_mass_in_electron_masses": {"300 K": [0.25, 0.26, 0.33, null], "600 K": [0.3, 0.3, 0.37, 0.64], "900 K": [0.35, 0.36, 0.41, 0.66]}, "seebeck_mass_in_electron_masses": {"300 K": [0.39, 0.41, 0.39, null], "600 K": [0.41, 0.41, 0.4, 1.6], "900 K": [0.44, 0.44, 0.47, 1.4]}, "highest_power_factor_over_relaxation_time_1e10_W_per_m_K2_s": {"300 K": 13, "600 K": 36, "900 K": 57}, "doping_at_that_power_factor_per_cm3": {"300 K": 9e+20, "600 K": 1e+21, "900 K": 1e+21}, "seebeck_coefficient_at_that_power_factor_microvolt_per_K": {"300 K": -58, "600 K": -90, "900 K": -115}, "with_a_coefficient_of_at_least_100_microvolt_per_K": {"highest_power_factor_over_relaxation_time_1e10_W_per_m_K2_s": {"300 K": 4.4, "600 K": 9.5}, "doping_at_that_power_factor_per_cm3": {"300 K": 3e+19, "600 K": 4e+19}, "seebeck_coefficient_at_that_power_factor_microvolt_per_K": {"300 K": -131, "600 K": -163}}, "gap_of_these_bands_eV": 0.56}, "structure": {"cell": {"a": 3.938, "c": 28.288}, "sites": [["Sb", "6c", 0, 0, 0.4013], ["Se", "3a", 0, 0, 0], ["S", "6c", 0, 0, 0.2158]], "relaxed_in": "r²SCAN+rVV10", "starting_structure": "a calculated one from the Open Quantum Materials Database"}, "ground_state": {"method": "r²SCAN+rVV10", "program": "dft", "energy_above_hull_meV_per_atom": 76, "magnetic_order": "none"}, "notes_on_the_results": {"notes": ["The undoped crystal's own electrons and holes change the coefficient by 10 μV/K or more up to 10¹⁸ per cm³ at 600 K and up to 10¹⁹ at 900 K, and the second set's often at heavier doping and lower temperature too. Those values hang on the gap, and on giving electrons and holes the same relaxation time. r²SCAN usually makes a gap too narrow. HSE06 gives these bands a gap of 0.76 eV.", "The bands have a gap of 0.56 eV, against a gap of 0.67 eV without spin–orbit coupling.", "Within 0.3 eV of their bottom, the conduction bands have minima at Γ (one valley).", "The sums count the calculated bands' states within 1.2 eV of the band edges, with BoltzTraP2's limit on the Fermi function's argument (fd._FD_XMAX) set to 60. For the second set, our script finds the mean squared velocity at each energy in bins of 0.005 meV, on up to eight randomly shifted k-meshes.", "BoltzTraP2 interpolated the bands from 2,007 k-points that symmetry leaves distinct, and misses further points near the edges by about 1 meV. The crystal's lattice planes lie up to 9.4 Å apart, so each k-point near a band edge was put on a line of 16 across the zone, at right angles to those planes. As a check, the sums were repeated with lines of half as many, and with a Fourier series that is smoother from one line to the next, each time with other random shifts. That changes the given tables of Seebeck coefficients and conductivities by 1% or less, with a coefficient's size taken as at least 86 μV/K and at most 500.", "A null Seebeck coefficient at one doping is where the Fermi level would lie over 0.5 eV beyond the gap, which wasn't calculated.", "The values without an axis are for grains of all orientations side by side. It can conduct under 5% as well along c as it does at best, so the coefficient there is of little use, and a few carriers of the other sign can set it.", "The highest power factor is sought among the dopings of 10¹⁷ to 10²¹ per cm³ that give the coefficient the carriers' own sign, and leave the Fermi level within 0.5 eV of the gap. At 300, 600 and 900 K it is still rising at one of those limits. At 300 and 600 K its coefficient is under 100 μV/K in size, so the carriers' own conduction of heat would leave a poor thermoelectric."]}, "run_times": {"this_property": ["r²SCAN single point, 2 runs (5 atoms): 3 s (100 k-points) and 5 s (392 k-points) on 4 vCPUs (AMD EPYC).", "r²SCAN single point with band energies, 3 runs (5 atoms, 242 k-points): from 7 s (bands at 33 k-points) to 11 s (bands at 104 k-points) on 4 vCPUs (AMD EPYC), summing to 25 s.", "r²SCAN+SOC single point with band energies, 3 runs (5 atoms, 169 k-points): from 6 s (bands at 48 k-points) to 22 s (bands at 188 k-points) on 16 vCPUs, summing to 42 s.", "r²SCAN+SOC single point with band energies, 7 runs (5 atoms, 169 k-points): from 35 s (bands at 235 k-points) to 1.9 min (bands at 236 k-points) on 4 vCPUs (Intel Xeon), summing to 9.6 min.", "BoltzTraP2, band interpolation and Boltzmann transport, 3 runs (5 atoms, 5 bands): from 11 s (1,011 irreducible k-points) to 32 s (2,007 irreducible k-points) on 4 vCPUs (AMD EPYC), summing to 68 s.", "BoltzTraP2, band interpolation and search for valleys (5 atoms, 5 bands, 364 irreducible k-points): 4 s on 4 vCPUs (AMD EPYC).", "Together these used 57 vCPU-minutes."]}}